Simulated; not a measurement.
{"formula": "GdCmZr2O7", "space_group": "Imma", "property": "relaxed structure and formation energy", "method": {"name": "r²SCAN", "program": "dft", "known_error": "On compounds of Pa to Cm in our tests, with or without rVV10, it missed over 50 measured formation enthalpies by 0.07 to 0.08 eV per atom and 147 volumes by 2.2% on average."}, "notes": ["DFT took every step of the relaxation. No distortion of lower symmetry was looked for, except any that an order of spins or orbitals brings, so the crystal may be unstable against one.", "The values with spin–orbit coupling rest on a further run, with no atom moved and the spins started along c. All the others leave it out. With Pa to Cm we haven't tested the coupling's effect on the formation energy against measurement, and it can differ much between functionals and between programs.", "The hull is built from a list of measured and predicted phases of these elements, in the same method. Most of those were relaxed by a learned potential and then loosely by DFT, which in a few left the potential's cell as it was.", "In our tests the cohesive energies of 22 transition metals missed by 0.4 eV per atom on average, and a compound carries its elements' errors in proportion.", "In our tests the cohesive energies of Th to Cm missed by up to 1 eV per atom.", "The density takes Cm's mass number as 247.", "A label such as Zr1 counts that element's sites, in the structure's order.", "Our list of phases has no other structure of this formula, so none was compared.", "Nearly all the compounds of Cm from which the hull is built are copies of like elements' compounds, so a missing competing phase is likelier than usual.", "Curium has no stable isotope, so this crystal is radioactive.", "The gap in r²SCAN is typically 20 to 30% too narrow, by our tests.", "With spin–orbit coupling a gap in r²SCAN is usually too narrow, so it needn't be nearer the real one than the gap without.", "r²SCAN can choose the wrong magnetic order, or give one to a crystal that really has none."], "values": {"formation_energy_eV_per_atom": -3.704, "energy_above_hull_meV_per_atom": 10, "cohesive_energy_eV_per_atom": 7.26, "band_gap_eV": 2.91, "gap_is_direct": false, "least_direct_gap_eV": 3.08, "density_g_per_cm3": 7.74, "volume_Å3_per_atom": 13.63, "magnetic_order": "antiferromagnetic", "kind_of_order_is_decided_in_this_method": true, "net_moment_μB_per_formula_unit": 0.0, "formation_energy_with_spin_orbit_eV_per_atom": -3.695, "band_gap_with_spin_orbit_eV": 2.58, "dimensions_of_bonding": 3, "is_polar": false, "nearest_neighbours_Å": {"Zr–O": 2.09, "Gd–O": 2.27, "Cm–O": 2.33}, "neighbours": {"Gd": "8 O (2 at 2.27, 4 at 2.55 and 2 at 2.56 Å, the nearest two 180° apart)", "Cm": "8 O (2 at 2.33, 2 at 2.56 and 4 at 2.57 Å) [distorted CmO₈ cube]", "Zr1 and Zr2": "6 O at 2.09 Å [ZrO₆ octahedron, angles 81 to 99°]", "O1": "2 Gd at 2.27 Å and 2 Cm at 2.33 Å", "O2": "2 Zr at 2.09 Å (128° apart) and 2 Cm at 2.56 Å", "O3": "2 Zr at 2.09 Å (128° apart) and 2 Gd at 2.56 Å", "O4": "2 Zr at 2.09 Å (128° apart), 1 Gd at 2.55 Å and 1 Cm at 2.57 Å"}, "shortest_distances_of_other_pairs_Å": {"Gd–Zr": 3.75, "Cm–Cm": 3.75, "Zr–Zr": 3.75, "Gd–Cm": 3.76, "Cm–Zr": 3.76, "Gd–Gd": 3.76}, "lowest_mixture_of_other_formulas": [{"formula": "Cm2Zr2O7", "space_group": "Fd-3m", "share_of_atoms": 0.5, "formation_energy_eV_per_atom": -3.662, "structure_is_by_analogy": true}, {"formula": "Gd4Zr3O12", "space_group": "P-1", "share_of_atoms": 0.432, "formation_energy_eV_per_atom": -3.768, "structure_is_by_analogy": true}, {"formula": "ZrO2", "space_group": "P2_1/c", "share_of_atoms": 0.068, "formation_energy_eV_per_atom": -3.742, "structure_is_from": "the Materials Project"}], "energy_above_that_mixture_meV_per_atom": 10}, "structure": {"cell": {"a": 7.51, "b": 7.514, "c": 10.627}, "sites": [["Gd", "4a", 0, 0, 0], ["Cm", "4c", 0.25, 0.25, 0.25], ["Zr", "4b", 0, 0, 0.5], ["Zr", "4d", 0.25, 0.25, 0.75], ["O", "4e", 0, 0.25, 0.1207], ["O", "4e", 0, 0.25, 0.4135], ["O", "4e", 0, 0.25, 0.8361], ["O", "16j", 0.2121, 0.0392, 0.6244]], "relaxed_in": "r²SCAN", "before_relaxation": {"source": "a guess, made by putting other elements into another crystal's structure, with its cell estimated from like compounds, by learned potentials and a fit to DFT's volumes", "space_group": "Imma", "cell": {"a": 7.54, "b": 7.541, "c": 10.665}, "sites": [["Gd", "4a", 0, 0, 0], ["Cm", "4c", 0.25, 0.25, 0.25], ["Zr", "4b", 0, 0, 0.5], ["Zr", "4d", 0.25, 0.25, 0.75], ["O", "4e", 0, 0.25, 0.1194], ["O", "4e", 0, 0.25, 0.4134], ["O", "4e", 0, 0.25, 0.8354], ["O", "16j", 0.2119, 0.0395, 0.6243]]}}, "notes_on_the_results": {"notes": ["Through its 8 O, Gd shares edges with 2 Gd, 4 Cm and 6 Zr. Through its 8 O, Cm shares edges with 4 Gd, 2 Cm and 6 Zr. Through its 6 O, Zr1 shares edges with 2 Gd and 4 Cm, and corners with 6 Zr (Zr–O–Zr 128°). Through its 6 O, Zr2 shares edges with 4 Gd and 2 Cm, and corners with 6 Zr (Zr–O–Zr 128°).", "The formation energy is relative to ferromagnetic hcp Gd, antiferromagnetic distorted double hcp Cm, ω-Zr (lower in r²SCAN than its usual form) and O₂ molecules.", "The relaxed crystal is itself among the listed phases, one built by analogy with a form of LaNdZr₂O₇.", "The band gap is indirect, from the zone-boundary point k = (0.5, 0.5, 0) to Γ. The least direct gap lies at Γ. Here k is in the reciprocal axes of the conventional cell."]}, "run_times": {"relaxation_and_ground_state": ["r²SCAN single point, 7 runs (22 atoms, spin-polarised): from 33 s (3×3×3 k-mesh, light settings) to 93 s (4×4×4 k-mesh, light settings) on 4 vCPUs (Intel Xeon), summing to 6.1 min.", "r²SCAN single point, 10 runs (spin-polarised): from 30 s (22 atoms, 3×3×3 k-mesh, light settings) to 78 s (22 atoms, 5×5×5 k-mesh) on 16 vCPUs (Intel Xeon), summing to 8.7 min.", "r²SCAN relaxation (22 atoms, 3×3×3 k-mesh, spin-polarised, 5 steps): 57 s on 16 vCPUs (Intel Xeon).", "r²SCAN single point with band energies, 3 runs (22 atoms, spin-polarised): from 38 s (3×3×3 k-mesh, bands at 17 k-points) to 3.1 min (5×5×5 k-mesh, bands at 132 k-points) on 16 vCPUs (Intel Xeon), summing to 5.0 min.", "r²SCAN+SOC single point with band energies, 2 runs (22 atoms, 3×3×3 k-mesh): 8.0 min (bands at 17 k-points) and 21 min (with a search for the band edges over many further k-points) on 16 vCPUs (Intel Xeon).", "Together these used 12 vCPU-hours."]}}